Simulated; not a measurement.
{"formula": "Sc3ZrSn2C2", "space_group": "P3m1", "property": "surface energy and work function", "of": {"face": "(1 0 -1 0)", "terminations": ["Sn (out of Sc2Sn), with ScZr (out of ScZrSn) at 0.97 Å and 2 C at 1.95 Å beneath it as cut", "Sn (out of ScZrSn), with 2 Sc (out of Sc2Sn) at 0.98 Å and 2 C at 1.95 Å beneath it as cut"]}, "method": {"name": "r²SCAN on a slab", "program": "dft", "known_error": "In our r²SCAN tests, work functions were 0.2 eV too low on average and up to 0.7 (37 faces of 16 crystals), and five elements' mean surface energies within 21% of measurement; compounds' are untested."}, "notes": ["The surface stress is rough: in our test on one face of a metal, it went from 0.8 to 1.9 N/m with the mesh and the thickness.", "The cut isn't flat, but goes round some atoms.", "The slab's two sides differ, so its energy and stress are their means, and any pair of numbers is in the order of the terminations.", "The slab is bare and stoichiometric. A learned potential (PET-OMat) chose its cut and starting positions, from which r²SCAN relaxed it, with its middle held. A reconstruction may have been missed, and no other thickness was tried.", "The values leave out spin–orbit coupling.", "The remaining notes are on the crystal's structure and ground state.", "r²SCAN puts grey tin, the reference for Sn, about 0.1 eV per atom too far below white tin, the metal (against the real difference in Mehl et al., arXiv:2010.07168). So a metal's formation energy can be about 0.1 eV too high for each Sn atom, as our fit to measured intermetallics also finds, with a wide scatter. That changes its energy above the hull only where elemental Sn is a competing phase."], "values": {"mean_surface_energy_J_per_m2": 1.34, "work_function_eV": [3.53, 3.37], "mean_tensile_surface_stress_averaged_over_directions_N_per_m": 1.5, "outer_atoms_move_out_from_slab_middle_A": [{"Sn": -0.08}, {"Sn": -0.2}]}, "structure": {"cell": {"a": 3.378, "c": 14.716}, "sites": [["Sc", "1a", 0, 0, 0], ["Sc", "1a", 0, 0, 0.3344], ["Sc", "1b", "1/3", "2/3", 0.4987], ["Zr", "1b", "1/3", "2/3", 0.8328], ["Sn", "1a", 0, 0, 0.6675], ["Sn", "1b", "1/3", "2/3", 0.1666], ["C", "1c", "2/3", "1/3", 0.4174], ["C", "1c", "2/3", "1/3", 0.9148]], "relaxed_in": "r²SCAN", "starting_structure": "a calculated one from the Open Quantum Materials Database", "slab": {"atoms": 32, "thickness_A": 11.7, "surface_cell": {"a": 3.38, "b": 14.72, "gamma": 90.0}}}, "ground_state": {"method": "r²SCAN", "program": "dft", "energy_above_hull_meV_per_atom": 3, "magnetic_order": "none"}, "notes_on_the_results": {"notes": ["The cut breaks 16.1 Sc–Sc (3.11 to 3.38 Å), 8.0 Sn–Sn (3.38 Å), 6.0 Sc–C (2.29 to 2.32 Å), 6.0 Sc–Sn (3.13 to 3.16 Å), 4.0 Sc–Zr (3.14 Å), 4.0 Zr–Zr (3.38 Å), 2.0 Zr–C (2.29 Å) and 2.0 Zr–Sn (3.12 Å) bonds per nm², for the two new faces together."]}, "run_times": {"this_property": ["The learned potential PET-OMat, first guess at the structure, which DFT may not use (8 atoms): 9 s on 4 vCPUs (AMD EPYC).", "The learned potential PET-OMat, screening and relaxations of candidate slabs, 3 runs (at most 112 atoms): from 51 s (1 face) to 3.2 min (14 faces) on 16 vCPUs (AMD EPYC), summing to 5.1 min.", "r²SCAN relaxation in a fixed cell, 2 runs (8 atoms, 121 k-points, cell with vacuum): 21 s (5 steps) and 22 s (4 steps) on 4 vCPUs (Intel Xeon).", "r²SCAN relaxation in a fixed cell, 2 runs (32 atoms, 33 k-points, cell with vacuum, 5 steps): 45 s to 3.1 min each on 16 vCPUs.", "r²SCAN single point, 3 runs (8 atoms): from 18 s (256 k-points, cell with vacuum) to 28 s (1,280 k-points) on 4 vCPUs (Intel Xeon), summing to 66 s.", "r²SCAN single point, 4 runs: from 35 s (8 atoms, 1,472 k-points) to 2.2 min (32 atoms, 64 k-points, cell with vacuum) on 16 vCPUs, summing to 4.6 min.", "Together these used 3.7 vCPU-hours.", "These runs were for 4 cuts of its faces together."]}}